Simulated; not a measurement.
{"formula": "Yb2SnNbO6", "space_group": "C2/m", "property": "Bader charges", "method": {"name": "r²SCAN, with Bader's analysis of the density", "program": "our DFT code", "known_error": "In our tests on over 100 crystals, our DFT code's and VASP's mean charges of an element differed by 0.01 e in the median, and by about 0.3 e at most, in perchlorates, where our DFT code's match a calculation with all the electrons."}, "notes": ["A Bader charge is not an oxidation state: in a salt it's usually smaller, and in an alloy it also counts how the atoms share the space.", "Our own script averages the atoms' charges, and gives any maximum of the density on a bond between two like atoms of a non-metal or metalloid to those atoms.", "Electrons between the atoms, as in an electride, count as an atom's unless the density has a maximum there.", "The values leave out spin–orbit coupling.", "The remaining notes are on the crystal's structure and ground state.", "r²SCAN binds trivalent Yb too weakly, by about 0.6 eV for each Yb atom beyond its usual error, and divalent YbCl₂ by 0.4, in our tests against measurement. It also puts Yb's filled 4f levels too high, which narrows the gap of a compound of divalent Yb or closes it.", "r²SCAN can give a metal moments that are too large, or that the real one lacks, and can choose the wrong order."], "caution": "The crystal's structure or ground state is in some doubt; see the notes after the results.", "values": {"mean_charges_e": {"Yb": 1.92, "Sn": 1.39, "Nb": 2.83, "O": -1.34}, "mean_basin_volumes_Å3": {"Yb": 14.2, "Sn": 20.6, "Nb": 9.0, "O": 14.1}}, "structure": {"cell": {"a": 10.317, "b": 5.632, "c": 5.496, "beta": 116.58}, "sites": [["Yb", "4i", 0.2463, 0, 0.7032], ["Sn", "2a", 0, 0, 0], ["Nb", "2d", 0, 0.5, 0.5], ["O", "4i", 0.3238, 0, 0.1463], ["O", "8j", 0.0975, 0.257, 0.3705]], "relaxed_in": "r²SCAN", "starting_structure": "a calculated one from the Alexandria database"}, "ground_state": {"method": "r²SCAN", "program": "our DFT code", "energy_above_hull_meV_per_atom": 245, "magnetic_order": "ferromagnetic", "kind_of_order_is_decided_in_this_method": false}, "notes_on_the_results": {"notes": ["The remaining notes are on the crystal's structure and ground state.", "The crystal's relaxation moved far from the starting structure.", "The magnetic order is undecided, since the lowest states are too close to rank with confidence.", "With an open 4f shell on Yb, the crystal may really have a gap: in our tests r²SCAN left none in NaYbS₂, to which HSE06 gave 2.2 eV."]}, "run_times": {"this_property": ["Our DFT code, r²SCAN single point with Bader charges (10 atoms, 750 k-points, spin-polarised): 2.1 min on 16 vCPUs (Intel Xeon)."]}}